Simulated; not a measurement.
{"formula": "TiVSb", "space_group": "Pmmn", "property": "orbital make-up of the electronic states", "method": {"name": "r²SCAN, with Löwdin's projections of the states", "program": "our DFT code", "known_error": "In our tests on 61 crystals, our DFT code and VASP agreed within 0.05 eV on a centre and 1 point on a share nine times in ten, but another choice of orbitals often changes a share by 10 to 60% of itself, and typically moves a centre by 0.1 eV, or by 0.3 for an early metal's d and 0.7 for a metal's p."}, "notes": ["Our DFT code projects the states on free atoms' orbitals, made orthogonal by Löwdin's method, and our own script averages over energy, so counts and shares are approximate.", "A shell's centre is the mean energy of the middle 80% of its filled states, over all its element's atoms, and its marks are the means around their 10% and 90% points. Its count includes its share of the bonds, so a formally empty shell has one too.", "Energies are from the Fermi level, and states are counted down to −17 eV. A shell may have gaps between its marks, so its centre is a mean and needn't be a level. Weight in a distant band can pull a mark far out, and the centre too.", "Densities of states are of both spins, and are converged to about 5%, except beside narrow peaks and in dips. Those at the Fermi level are averaged over about 0.1 eV, so beside a steep edge they take in its tail.", "The rest of the states lies in shells that aren't named, such as most elements' outer s, or in no orbital, as between the atoms. Most metals' empty p shells aren't projected on, so their neighbours' counts and shares take in part of that weight.", "These states are calculated without spin–orbit coupling, which would split Sb 5p.", "The remaining notes are on the crystal's structure and ground state.", "r²SCAN's large moments on V made several metals' volumes over 5% too large in our tests."], "caution": "The crystal's structure or ground state is in some doubt; see the notes after the results.", "values": {"filled_shells": {"Ti 3d": {"electrons_per_atom": 3.1, "centre_eV": -1.69, "lower_mark_eV": -4.8, "upper_mark_eV": -0.3}, "V 3d": {"electrons_per_atom": 4.0, "centre_eV": -1.68, "lower_mark_eV": -4.0, "upper_mark_eV": -0.6}, "Sb 5s": {"electrons_per_atom": 1.5, "centre_eV": -10.65, "lower_mark_eV": -11.5, "upper_mark_eV": -8.3}, "Sb 5p": {"electrons_per_atom": 3.8, "centre_eV": -4.07, "lower_mark_eV": -5.7, "upper_mark_eV": -2.2}}, "states_at_the_fermi_level_per_eV_per_atom": 0.41, "mean_states_per_eV_per_atom_in_ranges_from_the_fermi_level": {"−1.5 to 0 eV": 0.83, "−0.3 to 0 eV": 0.47, "0 to 0.3 eV": 0.44, "0 to 1.5 eV": 1.04}, "shares_at_the_fermi_level_percent": {"Ti 3d": 64, "V 3d": 25, "Sb 5p": 6, "Sb 5s": 1, "the rest": 5}, "states_at_the_fermi_level_per_eV_per_atom_of_its_element": {"Ti 3d": 0.78, "V 3d": 0.3, "Sb 5s": 0.007, "Sb 5p": 0.08}}, "structure": {"origin_choice": 2, "cell": {"a": 3.607, "b": 4.18, "c": 7.129}, "sites": [["Ti", "2a", 0.25, 0.25, 0.1644], ["V", "2b", 0.25, 0.75, 0.5168], ["Sb", "2a", 0.25, 0.25, 0.7743]], "relaxed_in": "r²SCAN", "starting_structure": "a calculated one from the Alexandria database"}, "ground_state": {"method": "r²SCAN", "program": "our DFT code", "energy_above_hull_meV_per_atom": 20, "magnetic_order": "antiferromagnetic"}, "notes_on_the_results": {"notes": ["Within 1.5 eV of the Fermi level the density of states, per eV and atom and averaged over about 0.1 eV, is highest (1.70) at +1.40 eV. Within 1.5 eV of the Fermi level it is lowest (0.39) at +0.10 eV.", "The remaining notes are on the crystal's structure and ground state.", "Only some starts reach its moments, and DFT often gives such a metal moments that the real one lacks, so this one's may not be real."]}, "run_times": {"this_property": ["Our DFT code, r²SCAN single point with density of states (6 atoms, 450 k-points, 2,592-point k-mesh for the density of states, spin-polarised): 73 s on 16 vCPUs (AMD EPYC)."]}}